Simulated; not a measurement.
{"formula": "Co3Rh2Pt2", "space_group": "C2/m", "property": "Bader charges", "method": {"name": "r²SCAN, with Bader's analysis of the density", "program": "our DFT code", "known_error": "In our tests on over 100 crystals, our DFT code's and VASP's mean charges of an element differed by 0.01 e in the median, and by about 0.3 e at most, in perchlorates, where our DFT code's match a calculation with all the electrons."}, "notes": ["A Bader charge is not an oxidation state: in a salt it's usually smaller, and in an alloy it also counts how the atoms share the space.", "Our own script averages the atoms' charges, and gives any maximum of the density on a bond between two like atoms of a non-metal or metalloid to those atoms.", "Electrons between the atoms, as in an electride, count as an atom's unless the density has a maximum there.", "The values leave out spin–orbit coupling.", "The remaining notes are on the crystal's structure and ground state.", "r²SCAN puts the magnetic metals Cr, Fe and Co too low in energy beside many of their compounds, so one that has been made can seem unstable, most of all where that element is among its competing phases.", "The magnetic orders were compared without spin–orbit coupling, which is strong on Rh, and can change which is lowest.", "r²SCAN can give a metal moments that are too large, or that the real one lacks, and can choose the wrong order."], "values": {"mean_charges_e": {"Co": 0.44, "Rh": -0.05, "Pt": -0.61}, "mean_basin_volumes_Å3": {"Co": 10.3, "Rh": 14.0, "Pt": 16.7}}, "structure": {"cell": {"a": 8.418, "b": 3.765, "c": 5.879, "beta": 97.54}, "sites": [["Co", "2a", 0, 0, 0], ["Co", "4i", 0.284, 0, 0.8624], ["Rh", "4i", 0.1454, 0, 0.4194], ["Pt", "4i", 0.4282, 0, 0.269]], "relaxed_in": "r²SCAN", "starting_structure": "a calculated one from the Alexandria database"}, "ground_state": {"method": "r²SCAN", "program": "our DFT code", "energy_above_hull_meV_per_atom": 38, "magnetic_order": "ferromagnetic"}, "run_times": {"this_property": ["Our DFT code, r²SCAN single point with Bader charges (7 atoms, 980 k-points, spin-polarised): 90 s on 16 vCPUs (AMD EPYC)."]}}